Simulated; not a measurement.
{"formula": "Cs2NaVBr6", "space_group": "Fm-3m", "property": "effective masses", "method": {"name": "r²SCAN+U+rVV10 without spin–orbit coupling or phonons, as the bare bands' conductivity masses, averaged over each edge's carriers at 300 K", "program": "The DFT code and BoltzTraP2 26.3.1"}, "notes": ["The distance to the next band is the least at one k-point, among the states within 0.1 eV of the edge.", "The masses are averaged over magnetic domains.", "A density-of-states mass is that of one band with both spins which would hold as many carriers.", "The moments are held in their order, which a real crystal may have lost at 300 K. Another order, even of nearly the same energy, can halve or double a heavy mass.", "These masses can depend strongly on the U, and with the same U two codes differed by a quarter in one of our tests. Real carriers in such a crystal may hop as small polarons, which are left out.", "The remaining notes are on the crystal's structure and ground state.", "In our tests on five chlorides and bromides, the gap in r²SCAN with a U was up to 1.5 eV too narrow.", "r²SCAN+U+rVV10 can choose the wrong magnetic order, or give one to a crystal that really has none."], "caution": "Some of these results are doubtful; see the notes after them.", "structure": {"cell": {"a": 10.828}, "sites": [["Cs", "8c", 0.25, 0.25, 0.25], ["Na", "4a", 0, 0, 0], ["V", "4b", 0.5, 0.5, 0.5], ["Br", "24e", 0.2644, 0, 0]], "relaxed_in": "r²SCAN+U+rVV10 (U = 1 eV on V)", "starting_structure": "a calculated one from the Open Quantum Materials Database"}, "values": {"electron_mass_mₑ": 9.1, "electron_density_of_states_mass_mₑ": 3.8, "effective_density_of_conduction_states_at_300_K_per_cm3": 1.9e+20, "conduction_bottom_at": "Γ", "distance_to_the_next_conduction_band_of_its_spin_eV": 1.1, "distance_to_the_conduction_bottom_of_the_other_spin_eV": 1.22, "hole_mass_mₑ": 5.0, "hole_density_of_states_mass_mₑ": 5.3, "effective_density_of_valence_states_at_300_K_per_cm3": 3.1e+20, "valence_top_at": "X", "distance_to_the_next_valence_band_of_its_spin_eV": 0.04, "distance_to_the_valence_top_of_the_other_spin_eV": 0.18}, "ground_state": {"method": "r²SCAN+U+rVV10", "program": "dft", "energy_above_hull_meV_per_atom": 2, "magnetic_order": "ferromagnetic", "kind_of_order_is_decided_in_this_method": false}, "notes_on_the_results": {"notes": ["HSE06 puts the valence top at Γ, so the holes' masses may differ from these.", "The gap of these bands, 1.39 eV, is well under HSE06's, 2.63, but HSE06 can overstate the gaps of such compounds, so either may be the nearer.", "The remaining notes are on the crystal's structure and ground state.", "The magnetic order is undecided, since the lowest states are too close to rank with confidence. The spins lie 7.7 Å or more apart and hardly couple, so they would be paramagnetic at all but the lowest temperatures.", "The gap depends on the order: in r²SCAN+U+rVV10 and on the same k-points, another state, with opposed spins and no net moment, has a gap that is 0.13 eV wider."], "on_the_method": {"known_error": "We have no test on magnets or on bands as narrow as its electrons' and holes', whose masses depend strongly on the functional and the U, and whose real carriers often hop as small polarons."}}, "run_times": {"this_property": ["r²SCAN+U+rVV10 single point with band energies, 6 runs (10 atoms, 128 k-points, spin-polarised): from 7 s (bands at 1 k-point) to 44 s (bands at 320 k-points) on 16 vCPUs, summing to 2.1 min.", "BoltzTraP2, band interpolation and Boltzmann transport (10 atoms, 10 bands, 257 irreducible k-points): 5 s on 4 vCPUs (Intel Xeon).", "Together these used 34 vCPU-minutes."]}}